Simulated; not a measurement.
{"formula": "Ta2MnPt9", "space_group": "P4/mmm", "property": "magnetocrystalline anisotropy and orbital moments", "method": {"name": "r²SCAN with spin–orbit coupling, in the projected form, by second variation, summed by tetrahedra", "program": "dft", "known_error": "On 20 ferromagnetic metals in our tests, given their measured structures and orders, it had the measured easy direction for 16 and the anisotropy constant within a factor of two for 10, but another order can reverse its sign. r²SCAN has no unique form for spins that can tilt. On 60 random magnets with small cells, in the DFT code but with smearing, older PAW data and coarser k-meshes, the spin–orbit part in its multicollinear form, which we trust less, differed from the projected form's by a median of 21%, and had the other sign for 6. In the projected form, second variation came within 10% of self-consistent runs for 56 of the 58 of those that had both."}, "notes": ["In the calculated order, spins are opposed in half of the Mn–Mn pairs at 3.96 Å and in all at 5.61 Å. The real crystal's pattern can be another.", "The anisotropy is for 0 K, and includes the dipolar energy. We haven't tested the orbital moments against measurements.", "The remaining notes are on the crystal's structure and ground state.", "r²SCAN can give a metal moments that are too large, or that the real one lacks, and can choose the wrong order."], "caution": "Some of these results are doubtful; see the notes after them.", "structure": {"cell": {"a": 3.964, "c": 11.829}, "sites": [["Ta", "2g", 0, 0, 0.3254], ["Mn", "1a", 0, 0, 0], ["Pt", "1c", 0.5, 0.5, 0], ["Pt", "2e", 0, 0.5, 0.5], ["Pt", "2h", 0.5, 0.5, 0.3357], ["Pt", "4i", 0, 0.5, 0.1704]], "relaxed_in": "r²SCAN", "starting_structure": "a calculated one from the Alexandria database"}, "values": {"anisotropy_constant_MJ_per_m3": 0.0015, "anisotropy_energy_meV_per_magnetic_atom": 0.0018, "hard_axis": "b", "direction_is_clear_of_the_k_point_error": false, "orbital_moments_μB": {"spins along a": {"Mn": 0.028}, "spins along c": {"Mn": 0.034}}}, "ground_state": {"method": "r²SCAN", "program": "dft", "energy_above_hull_meV_per_atom": 26, "magnetic_order": "antiferromagnetic"}, "notes_on_the_results": {"notes": ["Spin–orbit coupling is added to the collinear state by second variation. In r²SCAN the spin moments within atomic spheres are Mn ±4.29 μB.", "The easiest direction comes out as a. Spins along c cost 0.002 meV per magnetic atom more, and along b, the hardest, 0.418. The barrier between the first two is K = 0.0015 MJ/m³, to within about 0.0110 from the k-points and how they are summed. K is too near its error, so which direction is easier isn't settled. The order has less symmetry than the crystal, and this is for the domain whose spins are reversed by the shortest step along b and kept by that along a.", "In meV per magnetic atom, the energy along c less that along a is made of −0.0200 from spin–orbit coupling in second variation with smearing, −0.0076 from removing the smearing and +0.0294 from the dipolar fields between the atoms (without a sample's shape). Half the change in each element's spin–orbit energy is Ta −0.0515, Mn −0.1606, Pt +0.1578. That splits what two elements cause together equally between them, and would add up to the first part if second order were exact.", "Orbital moments are means over a site's atoms, projected on orthogonalised (Löwdin) atomic orbitals, in second variation, and positive where parallel to the atom's spin.", "The elements' parts nearly cancel, so second variation may be far off a self-consistent result.", "The dipolar part is summed over the spin density of the run without spin–orbit coupling. It leaves out each atom's field on itself, taking an atom to be all the points that lie nearest to it. With touching spheres as the atoms, it would be +0.0288 meV per magnetic atom, in place of +0.0294.", "In its projected form, r²SCAN sees the spin density only along the direction that is being tested, so a tilt of the spins away from that direction has no exchange field.", "The finest k-mesh has 1,200 points. The directions' energies are summed on it by tetrahedra, which have no smearing but converge more slowly with the k-mesh. The density, the spin and orbital moments and the elements' shares have a Gaussian smearing of 0.1 eV. The PAW data and the cutoff, of 627 eV, are the defaults of the DFT code."]}, "run_times": {"this_property": ["r²SCAN single point (24 atoms, 150 k-points, spin-polarised): 46 s on 16 vCPUs (Intel Xeon).", "NumPy and SciPy, dipolar sum over the spin density: 8 s on 16 vCPUs (Intel Xeon).", "r²SCAN single point with force-theorem magnetic anisotropy, continued from the converged state (24 atoms, 150 k-points, 1,200-point k-mesh for the non-self-consistent bands, spin-polarised): 9.2 min on 16 vCPUs (Intel Xeon).", "Together these used 2.7 vCPU-hours."]}}